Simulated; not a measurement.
{"formula": "TaNbVW", "space_group": "Pmmm", "property": "magnetic ground state among collinear orders", "method": {"name": "r²SCAN", "program": "dft", "known_error": "On metals of V to Ni other than oxides and halides in our tests, it told rightly whether a magnet has a net moment or is an antiferromagnet in 82 of 96, made strong magnets' net moments 14% too large on average, and gave moments to 13 of 22 that have no magnetic order. Its competing phases and elements may have used any of our builds. Put on one zero, their energies agreed within 0.13 meV per atom in nine of ten, but about one magnetic run in fifty ended in another state."}, "notes": ["The moments are spins alone, and a site's is that within a sphere whose radius is about 0.4 of its atom's shortest bond.", "The values with spin–orbit coupling rest on a further run, with no atom moved and the spins started along c. All the others leave it out.", "Plain r²SCAN's moments in the antiferromagnetic metals that we tested were about right where the measured ones are large, but 1 to 2 μB too high where those are about 2 μB or less. Plain r²SCAN also gives moments, small or large, to many metals that have no magnetic order."], "caution": "Some of these results are doubtful; see the notes after them.", "values": {"magnetic_order": "antiferromagnetic", "kind_of_order_is_decided_in_this_method": true, "net_moment_μB_per_formula_unit": 0.0, "site_moments_μB": {"Ta": [0.11, -0.11, 0.0], "V": [1.43, -1.43]}, "with_spin_orbit": {"sizes_of_spin_moments_μB": {"V": 1.44}}, "without_it_on_the_same_k_points": {"sizes_of_spin_moments_μB": {"V": 1.45}}, "list_of_orders": [{"order": "the ground state's order (spins opposed in half of the V–V pairs at 3.20 Å, all at 4.53 Å and none at 4.55 Å)", "energy_meV_per_magnetic_atom": -41}, {"order": "spins opposed in none of the V–V pairs at 3.20 Å, all at 4.53 Å and none at 4.55 Å", "energy_meV_per_magnetic_atom": -22}, {"order": "spins opposed in all of the V–V pairs at 3.20 Å, all at 4.53 Å and none at 4.55 Å", "energy_meV_per_magnetic_atom": -13.7}, {"order": "spins opposed in none of the V–V pairs at 3.20 Å, none at 4.53 Å and all at 4.55 Å", "energy_meV_per_magnetic_atom": -12.7}, {"order": "parallel spins", "energy_meV_per_magnetic_atom": 0}]}, "structure": {"cell": {"a": 3.213, "b": 4.534, "c": 4.543}, "sites": [["Ta", "1a", 0, 0, 0], ["Nb", "1g", 0, 0.5, 0.5], ["V", "1d", 0.5, 0, 0.5], ["W", "1f", 0.5, 0.5, 0]], "relaxed_in": "r²SCAN", "starting_structure": "a calculated one from the Alexandria database"}, "ground_state": {"method": "r²SCAN", "program": "dft", "energy_above_hull_meV_per_atom": 79}, "notes_on_the_results": {"notes": ["By their coarse meshes of k-points, the list's energies can be several meV off.", "Spins are opposed in half of the V–V pairs at 3.21 Å and in half at 4.54 Å. The spins form (120) layers 1.9 Å apart, two up and two down.", "This is the lowest state found from ten collinear starts. The list's distances and energies, per V, are from rougher runs with fewer k-points, on the structure relaxed from parallel spins. With the two compared states relaxed and with the full k-points, this state lies 45 meV per V below parallel spins. The list leaves out further states, from −11.9 up."]}}